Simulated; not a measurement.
{"formula": "Fr2TaSCl5", "space_group": "I4mm", "property": "electric field gradients and quadrupole couplings", "method": {"name": "r²SCAN+rVV10", "program": "dft", "known_error": "In our tests on 74 crystals, 83 quadrupole couplings of various elements lay typically 10% from the measured ones, and within 25% four times in five, though small ones can be far off."}, "notes": ["The gradients are for atoms at rest. Vzz is the tensor's principal value of largest size. A coupling is the size of eQVzz/h, for the isotope's tabulated quadrupole moment Q (Stone, IAEA, INDC(NDS)-0833, 2021). A site's number counts its element's sites in the structure's order.", "Spin–orbit coupling is left out, which can move the gradients at and beside Ta. In our tests it moved some heavy elements' by next to nothing, and Bi's in Bi₂Se₃ by over half.", "We haven't compared a gradient at Fr with measurement, so the known error doesn't cover it.", "The remaining notes are on the crystal's structure and ground state.", "Nearly all the compounds of Fr from which the hull is built are copies of like elements' compounds, so a missing competing phase is likelier than usual.", "The gap of a halide in r²SCAN+rVV10 is typically 25 to 35% too narrow, by our tests."], "caution": "Some of these results are doubtful; see the notes after them.", "structure": {"cell": {"a": 7.264, "c": 10.622}, "sites": [["Fr", "4b", 0, 0.5, 0], ["Ta", "2a", 0, 0, 0.2295], ["S", "2a", 0, 0, 0.022], ["Cl", "2a", 0, 0, 0.4733], ["Cl", "8c", 0.2331, 0.2331, 0.2527]], "relaxed_in": "r²SCAN+rVV10", "starting_structure": "a guess, made by putting other elements into another crystal's structure, with its cell estimated from like compounds, by learned potentials and a fit to DFT's volumes"}, "values": {"sites": {"Fr": {"Vzz_1e21_V_per_m2": -4.16, "asymmetry": 0.88}, "Ta": {"Vzz_1e21_V_per_m2": -21.7, "asymmetry": 0.0, "isotope": "181Ta", "quadrupole_coupling_size_MHz": 1663, "highest_NQR_line_MHz": 356}, "S": {"Vzz_1e21_V_per_m2": -5.9, "asymmetry": 0.0, "isotope": "33S", "quadrupole_coupling_size_MHz": 9.89, "highest_NQR_line_MHz": 4.95}, "Cl1": {"Vzz_1e21_V_per_m2": 7.27, "asymmetry": 0.0, "Vzz_axis": "along c (towards a neighbouring Ta)", "isotope": "35Cl", "quadrupole_coupling_size_MHz": 14.4, "highest_NQR_line_MHz": 7.18}, "Cl2": {"Vzz_1e21_V_per_m2": 9.21, "asymmetry": 0.42, "Vzz_axis": "towards a neighbouring Ta", "isotope": "35Cl", "quadrupole_coupling_size_MHz": 18.2, "highest_NQR_line_MHz": 9.36}}}, "ground_state": {"method": "r²SCAN+rVV10", "program": "dft", "energy_above_hull_meV_per_atom": 0, "magnetic_order": "none"}, "notes_on_the_results": {"notes": ["By Löwdin's projections, Cl1's p orbital along the axis of Vzz holds 1.78 electrons, and the two across it 1.91 each on average; Cl2's p orbital along the axis of Vzz holds 1.71 electrons, and the two across it 1.88 each on average. These counts move charge from anions to cations, so they compare only between sites with like neighbours, and to about 0.03 electron. In our tests an imbalance of under 0.2 electron followed the gradient poorly.", "Where the asymmetry is near 1, Vzz's sign and axis say little."]}, "run_times": {"this_property": ["r²SCAN+rVV10 single point with electric field gradients (9 atoms, 5×5×5 k-mesh): 37 s on 4 vCPUs (Intel Xeon).", "r²SCAN+rVV10 single point (9 atoms, 5×5×5 k-mesh): 47 s on 4 vCPUs (Intel Xeon).", "Together these used 5.6 vCPU-minutes."]}}